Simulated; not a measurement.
{"formula": "Ir2S3", "space_group": "Pbcn", "property": "the cohesive energy", "method": {"name": "diffusion Monte Carlo on cohesion, starting from the crystal as relaxed in r²SCAN", "program": "QMCPACK 4.4.0; Quantum ESPRESSO 7.5", "as_run": ["QMCPACK calculated the energy by diffusion Monte Carlo, with the nodes of LDA's orbitals, for the structure that r²SCAN relaxed, and moved no atom."], "by_quantity": ["cohesive energy: diffusion Monte Carlo"], "in_general": "Fixed-node diffusion Monte Carlo on LDA's orbitals with ccECP pseudopotentials, extrapolated from two supercells and two time steps, without vibrations or spin–orbit coupling. In our tests this set-up missed twelve simple crystals' measurements without zero-point energy (Goldzak et al., 2022) by 0.05 eV per atom on average and 0.12 at most. r²SCAN's average was 0.06. This set-up missed some compounds of Ti or later groups' metals by up to 0.8. Quantum ESPRESSO gives the crystal's orbitals and size corrections, and QMCPACK its energy. The free atoms are QMCPACK's on PySCF's orbitals, or PySCF's alone for H, Li, Be, Na and Mg. Our own scripts extrapolate the energies.", "caveats": ["Spin–orbit coupling, which is left out, lowers the free atoms by about 0.31 eV per atom, by measured or calculated levels, so the cohesive energy of Ir₂S₃ is too high by up to about that much, here and in a functional alike.", "The error is that of the walks' statistics and of the extrapolation from two supercells to an endless crystal, with an allowance for the fixed nodes and the pseudopotentials. That allowance, 0.06 eV per atom, mostly cancels between two forms of one formula. But a run scatters by about 0.02, or about its statistical error where that is larger, and such scatter doesn't cancel."]}, "notes": ["QMCPACK calculated the energy by diffusion Monte Carlo, with the nodes of LDA's orbitals, for the structure that r²SCAN relaxed, and moved no atom.", "The error is that of the walks' statistics and of the extrapolation from two supercells to an endless crystal, with an allowance for the fixed nodes and the pseudopotentials. That allowance, 0.06 eV per atom, mostly cancels between two forms of one formula. But a run scatters by about 0.02, or about its statistical error where that is larger, and such scatter doesn't cancel. The statistical error is a chosen aim, which longer walks would lower."], "caution": "Some of these results are doubtful; see the notes after them.", "structure": {"cell": {"a": 8.502, "b": 6.027, "c": 6.167}, "sites": [["Ir", "8d", 0.1078, 0.2493, 0.0297], ["S", "4c", 0, 0.5452, 0.25], ["S", "8d", 0.1502, 0.1093, 0.391]], "relaxed_in": "r²SCAN", "starting_structure": "a calculated one from the Materials Project"}, "values": {"cohesive_energy_by_diffusion_Monte_Carlo_in_eV_per_atom": 4.89, "correction_by_diffusion_Monte_Carlo_to_the_cohesive_energy_in_eV_per_atom": null}, "notes_on_the_results": {"notes": ["Cohesive energy by diffusion Monte Carlo: 4.89 ± 0.08 eV per atom, from free atoms with the same pseudopotentials, without zero-point motion.", "r²SCAN itself gives 5.13 eV per atom. The difference, −0.24, doesn't count as a correction, since this set-up may have a larger error for such a compound.", "The walks were in supercells of 20 and 60 atoms at a time step of 0.025 Ha⁻¹, and in the smaller at 0.05 too. Their cohesive energies were first corrected in LDA, by −0.120 and +0.028 eV per atom for their k-points, and by −0.437 and −0.146 for their size, after Kwee, Zhang and Krakauer (2008). The extrapolation to an endless crystal then changes the larger's by −0.007, and that to no time step by −0.100. The walks' statistics alone give an error of 0.047. In our tests, compounds of Nb, Mo, Rh, Pd, W and Pt were bound too weakly, by up to 1.5 eV for each such atom, and some compounds of Ir may be too, so the cohesive energy of Ir₂S₃ may be up to 0.60 eV per atom too low, beyond its error. Spin–orbit coupling, which is left out, lowers the free atoms by about 0.31 eV per atom, by measured or calculated levels, so the cohesive energy of Ir₂S₃ is too high by up to about that much, here and in a functional alike."], "on_the_method": {"caveats": ["In our tests, compounds of Nb, Mo, Rh, Pd, W and Pt were bound too weakly, by up to 1.5 eV for each such atom, and some compounds of Ir may be too, so the cohesive energy of Ir₂S₃ may be up to 0.60 eV per atom too low, beyond its error."], "uncertainty_of_the_calculation": {"cohesive energy": "0.08 eV per atom"}}}, "run_times": {"this_calculation": ["Quantum ESPRESSO, LDA ground states without and with the KZK finite-size correction (20 atoms, 4×4×4 k-mesh, 420 Ry cutoff): 1.9 h on 32 vCPUs (AMD EPYC)."]}}